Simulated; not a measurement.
{"formula": "AgTaO(SeO3)2", "space_group": "Cmcm", "property": "one free layer's structure and bands, and the energy to peel it off the crystal", "method": {"name": "r²SCAN+rVV10, with HSE06 for the gap that is marked so", "program": "dft", "known_error": "In our tests its exfoliation energies lay within the wide scatter of measurements for three crystals and 35% under the one measurement for a fourth, the gaps of 11 monolayers were on average a fifth narrower than tunnelling spectra give on a substrate (which itself narrows them), and the ionisation energies of three dichalcogenides were within 0.15 eV of the usual values on a substrate, so that with the narrow gaps their affinities came out 0.4 to 0.6 eV too large, while wide-gap BN's ionisation energy was 1.5 eV too small. Those tests were all without HSE06."}, "notes": ["Energies are for each Å² that the layer has in the crystal.", "X lies along the layer's a, and Y along its b.", "The layer's other figures leave out spin–orbit coupling.", "The shortest contact between the crystal's layers is Se–O.", "The layer was relaxed with about 14 Å of vacuum between its images, keeping its symmetry, and wasn't tested for distortions or unstable vibrations. Its cell is converged to about 0.3% by its stress, with any steps made between relaxations in fixed cells.", "The space group and the ground state are the bulk crystal's, as are the sizes of the errors in the later notes, though their warnings about the method hold for the layer too.", "The remaining notes are on the crystal's structure and ground state.", "r²SCAN+rVV10 puts Cu's and Ag's filled d levels too high, so such a compound's gap is typically 0.8 to 1.5 eV too narrow, and can close.", "With spin–orbit coupling a gap in r²SCAN+rVV10 is usually too narrow, so it needn't be nearer the real one than the gap without."], "caution": "Some of these results are doubtful; see the notes after them.", "structure": {"free_layer": {"layer_group_in_its_standard_setting": "pmam", "cell": {"a": 7.269, "b": 7.475, "gamma": 90.0}, "columns": ["element", "x", "y", "height_Å"], "atoms": [["Ag", 0.0, 0.0, 0.0], ["Ag", 0.5, 0.0, 0.0], ["Ta", 0.0, 0.5, 0.0], ["Ta", 0.5, 0.5, 0.0], ["Se", 0.25, 0.2277, -2.245], ["Se", 0.75, 0.7723, -2.245], ["Se", 0.25, 0.2277, 2.245], ["Se", 0.75, 0.7723, 2.245], ["O", 0.25, 0.0234, -1.629], ["O", 0.75, 0.9766, -1.629], ["O", 0.0643, 0.3216, -1.414], ["O", 0.4357, 0.3216, -1.414], ["O", 0.5643, 0.6784, -1.414], ["O", 0.9357, 0.6784, -1.414], ["O", 0.25, 0.584, 0.0], ["O", 0.75, 0.416, 0.0], ["O", 0.0643, 0.3216, 1.414], ["O", 0.4357, 0.3216, 1.414], ["O", 0.5643, 0.6784, 1.414], ["O", 0.9357, 0.6784, 1.414], ["O", 0.25, 0.0234, 1.629], ["O", 0.75, 0.9766, 1.629]], "relaxed_in": "r²SCAN+rVV10"}, "bulk_crystal": {"cell": {"a": 10.675, "b": 7.766, "c": 7.28}, "sites": [["Ag", "4a", 0, 0, 0], ["Ta", "4b", 0, 0.5, 0], ["Se", "8g", 0.2128, 0.2368, 0.25], ["O", "4c", 0, 0.5838, 0.25], ["O", "8g", 0.1469, 0.0425, 0.25], ["O", "16h", 0.1317, 0.3291, 0.0656]], "relaxed_in": "r²SCAN+rVV10", "starting_structure": "a measured one from the Crystallography Open Database"}}, "values": {"exfoliation_energy_meV_per_Å2": 37.2, "exfoliation_energy_meV_per_atom": 95, "layer_band_gap_eV": 2.68, "layer_gap_is_direct": true, "layer_valence_top_at": "Y", "layer_conduction_bottom_at": "Y", "layer_band_gap_hse06_eV": 3.86, "layer_band_gap_with_spin_orbit_eV": 2.55, "layer_ionisation_energy_eV": 5.1, "layer_electron_affinity_eV": 2.42, "layer_magnetic_order": "none", "layer_thickness_between_outermost_nuclei_Å": 4.49, "layer_strain_when_freed_percent": {"least": -3.7, "greatest": -0.1}, "layer_spacing_in_the_crystal_Å": 5.34, "shortest_contact_between_layers_Å": 2.81}, "ground_state": {"method": "r²SCAN+rVV10", "program": "dft", "energy_above_hull_meV_per_atom": 0, "magnetic_order": "none"}, "notes_on_the_results": {"notes": ["Where the edges lie is less sure than the gap, since other valleys may come close.", "In HSE06, by the DFT code, at the same positions and without spin–orbit coupling, the layer's gap is 3.86 eV, direct or nearly so. The crystal's gap in HSE06 is 3.70 eV.", "In the DFT code's r²SCAN+rVV10, the layer's gap is 2.55 eV with spin–orbit coupling and 2.68 eV without."]}, "run_times": {"this_property": ["r²SCAN+rVV10 single point, 7 runs (22 atoms): from 17 s to 37 s (both of those: 60 k-points) on 4 vCPUs, summing to 2.9 min.", "r²SCAN+rVV10 single point, 2 runs (22 atoms, 60 k-points): 6 to 10 s each on 16 vCPUs (AMD EPYC).", "r²SCAN+rVV10 relaxation in a fixed cell, 6 runs (22 atoms, 12 k-points, cell with vacuum): from 8 s to 15 s (both of those: 6 steps) on 16 vCPUs (AMD EPYC), summing to 70 s.", "r²SCAN+rVV10 single point with band energies, 6 runs (22 atoms, 12 k-points, cell with vacuum): from 12 s (bands at 13 k-points) to 21 s (bands at 38 k-points) on 16 vCPUs (AMD EPYC), summing to 93 s.", "HSE06 single point with band energies (22 atoms, 9 k-points, bands at 3 k-points, cell with vacuum): 34 s on 32 vCPUs (AMD EPYC).", "HSE06 single point (22 atoms, 48 k-points): 31 s on 16 vCPUs (AMD EPYC).", "r²SCAN+rVV10+SOC single point with band energies, 2 runs (22 atoms, 8 k-points, cell with vacuum): 49 s (with a search for the band edges over many further k-points) and 59 s (bands at 10 k-points) on 16 vCPUs (AMD EPYC).", "Together these used 1.9 vCPU-hours."]}}